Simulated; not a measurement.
{"formula": "Ag2SnSeS2", "space_group": "Cmc2_1", "property": "Pockels effect", "method": {"name": "r²SCAN perturbation theory for χ⁽²⁾, the Raman tensors and the Born charges, and r²SCAN+rVV10 finite displacements for the vibrations at Γ, in a clamped cell at 0 K and at low optical frequency", "program": "The DFT code, with our own scripts for combining those by Veithen, Gonze and Ghosez's formula", "known_error": "The error of these figures isn't known, since our tests against measurement counted no such run."}, "notes": ["Where a cation has a lone pair, as Pb, Bi and Sn can, r²SCAN can greatly overstate the polar distortion, as it did in PbTiO₃ and Sn₂P₂S₆.", "The values leave out spin–orbit coupling.", "The remaining notes are on the crystal's structure and ground state.", "r²SCAN+rVV10 puts Cu's and Ag's filled d levels too high, so such a compound's gap is typically 0.6 to 1.1 eV too narrow, and can close."], "caution": "Some of these results are doubtful; see the notes after them.", "values": {"largest_r_pm_per_V": null, "largest_n3r_pm_per_V": null, "largest_n3r_over_the_permittivity_along_the_field_pm_per_V": null}, "structure": {"cell": {"a": 12.282, "b": 7.174, "c": 6.843}, "sites": [["Ag", "8b", 0.1741, 0.1448, 0], ["Sn", "4a", 0, 0.3286, 0.4623], ["Se", "4a", 0, 0.3274, 0.845], ["S", "8b", 0.164, 0.1797, 0.3644]], "relaxed_in": "r²SCAN+rVV10", "starting_structure": "a calculated one from the Alexandria database"}, "ground_state": {"method": "r²SCAN+rVV10", "program": "dft", "energy_above_hull_meV_per_atom": 40, "magnetic_order": "none"}, "notes_on_the_results": {"notes": ["This run failed a check, so its figures are only in these notes, as calculated, and aren't given as values. In r²SCAN+rVV10 the least direct gap is only 0.43 eV, which is too small for us to rely on a response of third order. The program's own bound on the numerical error of its third-order response, in r²SCAN, stayed over a quarter of the largest entry on the meshes that were tried. The response to a field didn't converge with the k-points. The DFT code puts the error of ε∞ at 0.62.", "The electrons' response keeps r²SCAN's own gap, which is about 0.5 eV on its k-mesh, though a mesh can miss the band edges. The cell is clamped, as above its acoustic resonances, so the part that a piezoelectric strain adds is left out.", "r in pm/V, with its electrons' and its ions' parts in brackets, and x, y and z along a, b and c: r₅₁ = +6.33 (+2.21, +4.12), r₃₃ = −5.74 (−2.96, −2.78), r₁₃ = +4.94 (+2.62, +2.33), r₂₃ = +2.39 (−0.15, +2.54), r₄₂ = +1.02 (−0.14, +1.16), and symmetry gives the rest.", "The largest coefficient for any polarisation of the light and direction of the field is 6.37 pm/V, for light polarised at θ = 40° from z and φ = 0° from x, and a field at θ = 77° from z and φ = 180° from x. The clamped permittivity along that field is 10.6.", "Of that coefficient, taken as positive, the electrons give +2.26 pm/V and the ions +4.11. The ions' largest parts come from the vibrations at 28 cm⁻¹ (+1.55 pm/V, with its kinetic energy 85% on Ag and 13% on S), 102 cm⁻¹ (+0.94 pm/V, with 60% on Ag, 24% on Se and 12% on Sn) and 220 cm⁻¹ (+0.62 pm/V, with 94% on S).", "The electrons' refractive index n at low frequency is 2.802 for light polarised along a, 2.939 along b and 3.052 along c. A field E changes the refractive index n by −n³rE/2.", "The product n³r reaches 167 pm/V, for light polarised at θ = 25° from z and φ = 0° from x, and a field at θ = 52° from z and φ = 180° from x. There n is 3.001 and r is 6.19 pm/V, of which the electrons give +2.54 pm/V and the ions +3.65. The ions' largest parts come from the vibrations at 194 cm⁻¹ (+1.29 pm/V, with its kinetic energy 42% on Se, 29% on Sn and 22% on S) and 28 cm⁻¹ (+0.99 pm/V, with 85% on Ag and 13% on S).", "The ratio of n³r to the clamped permittivity along the field reaches 15.4 pm/V, for about the same light and field as r.", "The k-points, the basis and the real-space grids leave an error of up to about 428% of the largest entry of χ⁽²⁾ or of the Raman tensors. That is the program's own bound, whose part from the k-points was 2 to 25 times the true error in our tests."]}, "run_times": {"this_property": ["r²SCAN DFPT Raman tensors and χ⁽²⁾ with their ground state, 3 runs (12 atoms): from 32 min (4×4×4 k-mesh, 8×8×8 k-mesh for the field's response in a reduced basis) to 47 min (5×5×5 k-mesh, 10×10×10 k-mesh for the field's response in a reduced basis) on 16 vCPUs (AMD EPYC), summing to 2.1 h.", "r²SCAN+rVV10 finite-difference Γ-point phonons with their ground state (12 atoms, 128 k-points): 5.4 min on 16 vCPUs (AMD EPYC).", "r²SCAN DFPT permittivity and Born charges with their ground state (12 atoms, 128 k-points, 1,024-point k-mesh for the field's response in a reduced basis): 4.3 min on 16 vCPUs (AMD EPYC).", "r²SCAN DFPT permittivity and Born charges with their ground state (12 atoms, 576 k-points, 3,072-point k-mesh for the field's response in a reduced basis): 48 min on 32 vCPUs (AMD EPYC).", "Together these used 62 vCPU-hours."]}}